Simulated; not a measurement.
{"defect": "Si in place of Hf", "place": "0.4 Å into the monoclinic HfO₂ from interface 2, monoclinic HfO₂(001) over amorphous SiO₂", "stack": "monoclinic HfO₂(001) on amorphous SiO₂", "series": ["an impurity on one Hf site of monoclinic HfO₂ (at atom Hf4) in a stack of monoclinic HfO₂(001) on amorphous SiO₂, by its element"], "model": "The clean cell has 267 atoms and is 11.5 × 11.6 Å in the plane. It repeats 13 Å of monoclinic HfO₂ and 14 Å of amorphous SiO₂, with no vacuum. The periodic stack has 13 Å of monoclinic HfO₂(001), at its own lattice, and 14 Å of amorphous SiO₂, with two abrupt interfaces and no hydrogen. The glass was melted and quenched between the crystal's faces, with springs to keep the crystal whole, on the learned potential NEP89, and then annealed on the learned potential PET-MAD, while a restraint kept the layers from polarising along the normal. This one was chosen from 8 that r²SCAN relaxed, by their energies, gaps, built-in fields and odd coordinations. r²SCAN aged it by keeping whichever of 377 local disturbances lowered it, and relaxed its atoms and its period. It is one model of many possible local structures.", "method": "Plane-wave PAW DFT in our DFT code, with waves that fade out about a cutoff of 510 eV and end at 561, the one k-point (¼, ¼, ¼) and 0.01 eV of Gaussian smearing. The meta-GGA r²SCAN and the screened hybrid HSE06 each relaxed all the atoms, at a fixed lattice. The learned potential PET-MAD, which knows no charge, relaxed 48 starts near this site and proposed 19 forms. Rough neutral single points, and then the relaxed states' orbitals, suggested which charges could be stable with the Fermi level between about -0.6 and 6.9 eV on HSE06's scale below. No charge past ±4 was tried, nor past ±2 in a cell that differs from the clean one only by an O atom or an added H. r²SCAN relaxed the likeliest forms, and some that were built by rule, with the charge +2, +1, 0, −1 or −2. In each charge that it held, it also relaxed any new form among the lowest two that another learned potential found from those forms and 32 or more distortions. That search had two rounds, whose starts and forms are counted together, repeats included. The second had more and other distortions, and handed up to twice as many forms to r²SCAN. HSE06 relaxed the lowest of them and further starts, with the charge +2, +1, 0, −1 or −2. Each charge's lowest state was then solved again, in every functional, with a free spin and a search for lower electronic states. A charge counts only if it stays at the defect. Its periodic images are removed by this study's own solution of Komsa and Pasquarello's model, with a Gaussian charge and a fitted dipole between layers of calculated permittivity, lined up at the far atoms. As a check, HSE06 relaxed each state again in a cell of twice the area, without that search. A layer's band edges are calculated apart, in the same functional on a k-mesh, and lined up by the potential at its inner atoms. They are the bulk material's, and lack a thin layer's confinement, though a monolayer's are those of the lone sheet. A crystal's have r²SCAN's shift from spin–orbit coupling, which nothing else has, and a glass's lie in the tails of its bands. No energy has vibrations or temperature.", "known_errors": "Against 10 measured levels of dangling bonds at Si and SiC under SiO₂, HSE06 was 0.58 eV off on average (28% of the gap). That failed our check, as it did no better between like cases than predicting no change. On Si its +1/0 levels were on average 0.31 eV too low (28%), and its 0/−1 levels 0.13 eV too high (12%). On SiC those of a C adatom over a second-layer C, which may not be the measured centre, were 2.01 eV too high (62%). Against 46 measured levels of main-group defects in bulk crystals, placed in the middle of such stacks' channels, HSE06 gave a value for 43, and was 0.13 eV off on average (7% of the gap). That missed our marks, but beat predicting no change between like cases. Against 24 measured levels of transition metals placed likewise, HSE06 was 0.18 eV off on average (13% of the gap). That passed our check. Against 9 measured levels in insulators, which are less surely assigned, HSE06 gave a value for 7, and was 0.54 eV off on average (8% of the insulator's calculated gap), mostly too low. That missed our marks, but beat predicting no change between like cases. Against 36 measured valence offsets at insulators, HSE06 was 0.73 eV off on average (36% of their size), mostly too low. That missed our marks, but beat predicting no change between like cases. HSE06's isotropic hyperfine couplings were a median of 22% from 9 measured ones. That missed our marks, but beat predicting no change between like cases. This stack's HSE06 barrier for holes from monoclinic HfO₂ into amorphous SiO₂, as a mean over its interfaces, is 0.44 eV (43%) under the median of 2 laboratories' measurements. A 4×4 k-mesh moved r²SCAN's formation energies of seven defects by up to 0.03 eV (about 1%) in a stack on Si that is 12 Å wide, and a Si vacancy's by 0.18 eV (about 5%) in one of 11 Å. The search for forms had one round unless the method says two, and it can miss a lower one, above all in a glass. After one round, a harder search put some charge over 0.1 eV lower in r²SCAN in 18 of 70 random defects, by 0.55 eV on average (19% of those formation energies) and up to 1.3. After two, a third round did so in 8 of 50 others, by 0.47 eV on average (23% of those formation energies) and up to 1.0. A state with fewer than two unpaired electrons had our DFT code's light search for lower electronic states, and its standard one lowered none of 180 such states. In 139 defects, VASP's r²SCAN levels on the same structures differed by 0.02 eV on average (0.8% of the first layer's HSE06 gap).", "notes": ["In HSE06 these atoms have left their sites in the clean stack, by up to 2.0 Å: in charge +1 and −1, Si268; in charge −2, Si268 and O131. The energies and levels of such a charge include that rearrangement.", "In HSE06's charge +2 the stack's own anions have bonded to each other (O120–O209), which takes two holes. A level that makes such a bond may be the stack's own, and the search reaches it beside only some defects.", "A cell of twice the area moves HSE06's energy of charge −2 by -0.18 eV, so the values aren't converged to better than that."], "conventions": "Edges, levels and orbitals count from each functional's own valence edge of monoclinic HfO₂, where that layer comes nearest to the defect. A formation energy has the Fermi level there, and exchanges atoms with Si and hcp Hf. A solid element has its r²SCAN structure, a dense k-mesh, and no spin unless it's Cr, Mn, Fe, Co or Ni. A hybrid's energy for a metal is a doubtful zero, as the program often warned there of an unstable state, and its search lowered Co and Ni by 0.1 to 0.3 eV an atom. Atoms keep their numbers in the clean stack. The near atoms' places count from the defect's centre, with z across the layers. Each is at its periodic image nearest that, so a bond may cross the cell's edge. An IAO charge is an atom's charge in our DFT code's intrinsic atomic orbitals. A distortion includes any shift of whole layers against each other, which so small a cell can exaggerate.", "the_site_in_the_clean_stack_in_HSE06": {"atoms": [{"atom": "Hf4", "bonds_angstrom": ["O 1.932", "O 1.947", "O 2.048", "O 2.155", "O 2.272", "O 2.478", "O 2.699"], "iao_charge": 1.6}]}, "band_edges_eV": {"HSE06": {"monoclinic HfO₂": {"valence": 0.0, "conduction": 5.68}, "amorphous SiO₂": {"valence": -0.61, "conduction": 6.86}}, "HISS": {"monoclinic HfO₂": {"valence": 0.0, "conduction": 6.51}, "amorphous SiO₂": {"valence": -0.67, "conduction": 7.87}}, "TASK": {"monoclinic HfO₂": {"valence": 0.0, "conduction": 5.51}, "amorphous SiO₂": {"valence": -0.54, "conduction": 7.95}}, "r²SCAN": {"monoclinic HfO₂": {"valence": 0.0, "conduction": 4.58}, "amorphous SiO₂": {"valence": -0.5, "conduction": 5.86}}, "G₀W₀ from HSE06, in the bulk crystal, on HSE06's scale, with no like correction to the defect's levels": {"known_error": "G₀W₀'s edges aren't shown to be better than the hybrids'. It has no vertex terms or vibrations, its gap of Si is 1.41 eV, or 26% over the 1.12 measured at room temperature, and a start from r²SCAN made seven crystals' gaps 6 to 15% narrower.", "monoclinic HfO₂": {"valence": -0.84, "conduction": 5.76}}}, "lowest held charges as the Fermi level rises through the gap of monoclinic HfO₂": {"HSE06": ["+2", "0", "−2"], "HISS": ["+2", "0", "−2"], "TASK": ["+2", "0", "−2"], "r²SCAN": ["+2", "0", "−2"]}, "charge_transition_levels": [{"charges": "+2/+1", "eV": {"HSE06": 1.6, "HISS": 2.14, "TASK": 0.56, "r²SCAN": 0.59}, "against monoclinic HfO₂": {"in the gap": ["HSE06", "HISS", "TASK", "r²SCAN"]}, "in_HSE06": {"both_charges_can_be_the_lowest": false, "mass_weighted_distortion_angstrom_root_u": 11.9, "note": "The two charges differ in their bonds, so the distortion and any relaxation energy include that rebonding, which may have a barrier.", "from the edges of monoclinic HfO₂, eV": {"over_valence": 1.6, "under_conduction": 4.08}, "from the edges of amorphous SiO₂, eV": {"over_valence": 2.21, "under_conduction": 5.26}, "eV in a cell of twice the area": 1.68}}, {"charges": "+2/0", "eV": {"HSE06": 1.29, "HISS": 1.82, "TASK": 0.36, "r²SCAN": 0.47}, "against monoclinic HfO₂": {"in the gap": ["HSE06", "HISS", "TASK", "r²SCAN"]}, "in_HSE06": {"both_charges_can_be_the_lowest": true, "mass_weighted_distortion_angstrom_root_u": 9.8, "note": "The two charges differ in their bonds, so the distortion and any relaxation energy include that rebonding, which may have a barrier.", "from the edges of monoclinic HfO₂, eV": {"over_valence": 1.29, "under_conduction": 4.4}, "from the edges of amorphous SiO₂, eV": {"over_valence": 1.9, "under_conduction": 5.57}, "eV in a cell of twice the area": 1.33}}, {"charges": "+1/0", "eV": {"HSE06": 0.97, "HISS": 1.5, "TASK": 0.16, "r²SCAN": 0.35}, "against monoclinic HfO₂": {"in the gap": ["HSE06", "HISS", "TASK", "r²SCAN"]}, "in_HSE06": {"both_charges_can_be_the_lowest": false, "mass_weighted_distortion_angstrom_root_u": 9.6, "note": "The two charges differ in their bonds, so the distortion and any relaxation energy include that rebonding, which may have a barrier.", "from the edges of monoclinic HfO₂, eV": {"over_valence": 0.97, "under_conduction": 4.71}, "from the edges of amorphous SiO₂, eV": {"over_valence": 1.59, "under_conduction": 5.89}, "at the fixed atoms of charge +1": {"vertical_level_eV": 2.56, "relaxation_energy_eV": 1.58}, "eV in a cell of twice the area": 0.98}}, {"charges": "0/−1", "eV": {"HSE06": 5.47, "HISS": 6.14, "TASK": 5.44, "r²SCAN": 4.68}, "against monoclinic HfO₂": {"in the gap": ["HSE06", "HISS", "TASK"], "over the conduction edge": ["r²SCAN"]}, "in_HSE06": {"both_charges_can_be_the_lowest": false, "mass_weighted_distortion_angstrom_root_u": 10.1, "note": "The two charges differ in their bonds, so the distortion and any relaxation energy include that rebonding, which may have a barrier.", "from the edges of monoclinic HfO₂, eV": {"over_valence": 5.47, "under_conduction": 0.21}, "from the edges of amorphous SiO₂, eV": {"over_valence": 6.08, "under_conduction": 1.39}, "at the fixed atoms of charge −1": {"vertical_level_eV": 4.13, "relaxation_energy_eV": 1.34}, "eV in a cell of twice the area": 5.42}}, {"charges": "0/−2", "eV": {"HSE06": 5.3, "HISS": 6.01, "TASK": 5.32, "r²SCAN": 4.53}, "against monoclinic HfO₂": {"in the gap": ["HSE06", "HISS", "TASK", "r²SCAN"]}, "in_HSE06": {"both_charges_can_be_the_lowest": true, "mass_weighted_distortion_angstrom_root_u": 16.3, "note": "The two charges differ in their bonds, so the distortion and any relaxation energy include that rebonding, which may have a barrier.", "from the edges of monoclinic HfO₂, eV": {"over_valence": 5.3, "under_conduction": 0.39}, "from the edges of amorphous SiO₂, eV": {"over_valence": 5.91, "under_conduction": 1.57}, "eV in a cell of twice the area": 5.2}}, {"charges": "−1/−2", "eV": {"HSE06": 5.12, "HISS": 5.89, "TASK": 5.21, "r²SCAN": 4.38}, "against monoclinic HfO₂": {"in the gap": ["HSE06", "HISS", "TASK", "r²SCAN"]}, "in_HSE06": {"both_charges_can_be_the_lowest": false, "mass_weighted_distortion_angstrom_root_u": 12.2, "note": "The two charges differ in their bonds, so the distortion and any relaxation energy include that rebonding, which may have a barrier.", "from the edges of monoclinic HfO₂, eV": {"over_valence": 5.12, "under_conduction": 0.56}, "from the edges of amorphous SiO₂, eV": {"over_valence": 5.73, "under_conduction": 1.74}, "at the fixed atoms of charge −2": {"vertical_level_eV": 2.06, "relaxation_energy_eV": 3.06}, "eV in a cell of twice the area": 4.98}}], "U = E(q+1) + E(q−1) − 2E(q), in eV, by q": {"+1": {"HSE06": -0.62, "HISS": -0.64, "TASK": -0.39, "r²SCAN": -0.23}, "0": {"HSE06": 4.49, "HISS": 4.63, "TASK": 5.27, "r²SCAN": 4.32}, "−1": {"HSE06": -0.35, "HISS": -0.25, "TASK": -0.23, "r²SCAN": -0.3}}, "charge_states": [{"charge": "+2", "formation_energy_eV": {"HSE06": 0.23, "HISS": -0.69, "r²SCAN": 1.98}, "in_HSE06": {"net_spin_moment_mu_B": 0, "atoms": [{"atom": "Si268", "bonds_angstrom": {"O203": 1.596, "O131": 1.601, "O126": 1.628, "O209": 1.737}, "bond_angles_degrees": [97.5, 104.3, 110.1, 113.1, 113.5, 117.0], "iao_charge": 1.78}, {"atom": "Si180", "bonds_angstrom": {"O137": 1.585, "O144": 1.611, "O217": 1.64, "O139": 1.718}, "bond_angles_degrees": [98.9, 99.8, 111.6, 111.6, 113.5, 119.1], "iao_charge": 1.76, "iao_charge_in_the_clean_stack": 1.75}, {"atom": "O209", "bonds_angstrom": {"O120": 1.431, "Si268": 1.737}, "bond_angles_degrees": [120.1], "iao_charge": -0.45, "iao_charge_in_the_clean_stack": -0.84}], "new_bonds_angstrom": {"O120–O209": 1.43, "O126–Si268": 1.63, "O131–Si268": 1.6, "O139–Si180": 1.72, "O203–Si268": 1.6, "O209–Si268": 1.74}, "broken_bonds_angstrom": {"Si180–O209": 3.13}, "largest_move_of_a_host_atom_angstrom": {"within 5 Å": 1.34, "beyond": 0.29}, "included_correction_for_periodic_images_eV": 0.21, "near_atoms_angstrom": {"Si268": [0.16, -0.13, 0.25], "O203": [-0.4, -0.25, -1.24], "O209": [-0.67, 1.33, 0.69], "O131": [1.71, 0.29, 0.22], "O126": [-0.13, -1.45, 1.16], "O120": [-0.66, 1.78, 2.05], "Si188": [-0.64, -1.35, -2.38], "O137": [-2.92, -0.03, -0.38], "O134": [0.25, -2.64, -1.93], "O143": [2.33, -2.47, -0.14], "O101": [-2.33, -0.32, 2.47], "Hf7": [2.92, 1.42, 1.25], "Hf8": [0.86, -3.37, 0.94], "Si180": [-3.28, 1.37, -1.04], "O99": [1.93, 1.02, 3.0], "O208": [2.14, -0.71, -3.17], "O144": [-2.58, 1.79, -2.43], "O217": [-3.21, 2.59, 0.06], "O139": [-4.98, 1.18, -1.16]}}, "change of HSE06's formation energy in a cell of twice the area, eV": -0.07, "higher_forms_without_the_electronic_search": {"r²SCAN": [{"eV_higher": 0.29, "net_spin_moment_mu_B": 0, "new_bonds_angstrom": {"O120–O209": 1.48, "O126–Si268": 1.64, "O131–Si268": 1.6, "O139–Si180": 1.74, "O143–Si268": 1.71, "O203–Si268": 1.6}, "broken_bonds_angstrom": {"Si180–O209": 3.2}}, {"eV_higher": 0.58, "net_spin_moment_mu_B": 0, "new_bonds_angstrom": {"O120–O209": 1.46, "O126–Si268": 1.63, "O131–Si268": 1.6, "O139–Si180": 1.72, "O203–Si268": 1.61, "O209–Si268": 1.71}, "broken_bonds_angstrom": {"Hf20–O120": 3.45, "Si180–O209": 3.44}}, {"eV_higher": 1.27, "net_spin_moment_mu_B": 0, "new_bonds_angstrom": {"O126–Si268": 1.63, "O131–Si268": 1.6, "O137–O209": 1.5, "O139–Si180": 1.68, "O203–Si268": 1.59, "O209–Si268": 1.73}, "broken_bonds_angstrom": {"Hf9–O209": 2.84, "Si180–O209": 2.43}}]}}, {"charge": "+1", "formation_energy_eV": {"HSE06": 1.82, "HISS": 1.45, "r²SCAN": 2.57}, "in_HSE06": {"net_spin_moment_mu_B": 1, "atoms": [{"atom": "Si268", "bonds_angstrom": {"O131": 1.587, "O203": 1.607, "O126": 1.638, "O143": 1.693}, "bond_angles_degrees": [96.4, 101.3, 108.8, 109.4, 118.1, 122.8], "iao_charge": 1.76}, {"atom": "O209", "bonds_angstrom": {"Si180": 1.708, "Hf9": 2.216}, "bond_angles_degrees": [97.9], "iao_charge": -0.48, "iao_charge_in_the_clean_stack": -0.84}], "new_bonds_angstrom": {"O126–Si268": 1.64, "O131–Si268": 1.59, "O143–Si268": 1.69, "O203–Si268": 1.61}, "largest_move_of_a_host_atom_angstrom": {"within 5 Å": 0.45, "beyond": 0.19}, "hirshfeld_spins": {"O209": 0.75, "O120": 0.12}, "hyperfine_couplings_MHz": [{"atom": "O209", "isotope": "O-17", "isotropic": -45.1, "principal_values": [-294.5, 78.5, 80.7]}, {"atom": "O120", "isotope": "O-17", "isotropic": -40.9, "principal_values": [-85.7, -18.7, -18.3]}, {"atom": "Si180", "isotope": "Si-29", "isotropic": 26.5, "principal_values": [24.9, 27.0, 27.6]}, {"atom": "O144", "isotope": "O-17", "isotropic": -9.9, "principal_values": [-22.3, -3.8, -3.6]}], "localised_orbitals": [{"eV": 1.87, "spin": "down", "filling": 0.0, "share_on_the_near_atoms": 0.73, "largest_shares": {"O209": 0.71, "O120": 0.12}}], "included_correction_for_periodic_images_eV": 0.07, "near_atoms_angstrom": {"Si268": [0.74, -0.87, -0.03], "O203": [-0.23, -0.55, -1.27], "O131": [1.68, 0.38, 0.23], "O126": [-0.12, -1.59, 1.16], "O209": [-0.92, 2.03, -0.25], "O143": [1.88, -2.11, -0.21], "O137": [-2.83, 0.1, -0.34], "Si188": [-0.71, -1.43, -2.52], "Si180": [-2.47, 1.57, -0.8], "O120": [-0.76, 1.95, 2.2], "O101": [-2.31, -0.31, 2.48], "Hf7": [2.9, 1.48, 1.28], "O134": [0.09, -2.81, -2.28], "O99": [1.93, 1.03, 3.02], "Hf8": [0.7, -3.53, 1.03], "O208": [2.07, -0.75, -3.14], "O144": [-2.37, 1.91, -2.38], "Hf9": [-1.56, 3.57, 1.21]}}, "change of HSE06's formation energy in a cell of twice the area, eV": 0.01, "higher_forms_without_the_electronic_search": {"r²SCAN": [{"eV_higher": 0.31, "net_spin_moment_mu_B": 1, "new_bonds_angstrom": {"O126–Si268": 1.66, "O131–Si268": 1.61, "O203–Si268": 1.6, "O209–Si268": 1.7}}, {"eV_higher": 0.36, "net_spin_moment_mu_B": 1, "new_bonds_angstrom": {"O126–Si268": 1.66, "O131–Si268": 1.62, "O139–Si180": 1.73, "O203–Si268": 1.61, "O209–Si268": 1.69}, "broken_bonds_angstrom": {"Si180–O209": 2.88}}]}}, {"charge": "0", "formation_energy_eV": {"HSE06": 2.8, "HISS": 2.96, "r²SCAN": 2.92}, "in_HSE06": {"net_spin_moment_mu_B": 0, "atoms": [{"atom": "Si268", "bonds_angstrom": {"O203": 1.606, "O131": 1.607, "O126": 1.66, "O209": 1.706}, "bond_angles_degrees": [93.6, 104.9, 108.1, 108.8, 113.2, 127.4], "iao_charge": 1.78}], "new_bonds_angstrom": {"O126–Si268": 1.66, "O131–Si268": 1.61, "O203–Si268": 1.61, "O209–Si268": 1.71}, "largest_move_of_a_host_atom_angstrom": {"within 5 Å": 0.76, "beyond": 0.22}, "included_correction_for_periodic_images_eV": 0.0, "near_atoms_angstrom": {"Si268": [0.0, 0.0, 0.0], "O203": [-0.37, -0.41, -1.51], "O131": [1.52, 0.51, 0.17], "O126": [-0.23, -1.33, 0.97], "O209": [-0.94, 1.43, -0.05], "Si180": [-2.42, 1.42, -0.79], "O137": [-3.01, -0.02, -0.45], "Si188": [-0.74, -1.5, -2.6], "O120": [-0.73, 2.02, 2.36], "O143": [2.24, -2.38, -0.19], "O101": [-2.36, -0.27, 2.46], "Hf7": [2.85, 1.46, 1.24], "Hf8": [0.78, -3.27, 0.88], "O134": [0.14, -2.79, -2.19], "O99": [1.92, 1.06, 3.03], "O144": [-2.32, 1.86, -2.36], "O208": [2.04, -0.74, -3.2]}}, "change of HSE06's formation energy in a cell of twice the area, eV": 0.02, "higher_forms_without_the_electronic_search": {"HSE06": [{"eV_higher": 0.04, "net_spin_moment_mu_B": 0, "new_bonds_angstrom": {"Hf2–O230": 2.71, "O126–Si268": 1.64, "O131–Si268": 1.58, "O143–Si268": 1.7, "O203–Si268": 1.61}}], "r²SCAN": [{"eV_higher": 0.06, "net_spin_moment_mu_B": 0, "new_bonds_angstrom": {"Hf2–O230": 2.66, "O126–Si268": 1.64, "O131–Si268": 1.59, "O143–Si268": 1.7, "O203–Si268": 1.61}}, {"eV_higher": 1.23, "net_spin_moment_mu_B": 0, "new_bonds_angstrom": {"O120–Si268": 1.7, "O126–Si268": 1.66, "O131–Si268": 1.6, "Si180–O203": 1.62, "O209–Si268": 1.72}, "broken_bonds_angstrom": {"Si180–O217": 2.81}}]}}, {"charge": "−1", "formation_energy_eV": {"HSE06": 8.27, "HISS": 9.09, "r²SCAN": 7.6}, "in_HSE06": {"net_spin_moment_mu_B": 1, "atoms": [{"atom": "Si268", "bonds_angstrom": {"O131": 1.584, "O203": 1.614, "O126": 1.651, "O143": 1.672}, "bond_angles_degrees": [96.9, 103.3, 107.8, 108.4, 117.2, 123.4], "iao_charge": 1.76}, {"atom": "Hf2", "bonds_angstrom": {"O123": 1.967, "O119": 2.048, "O193": 2.153, "O143": 2.23, "O102": 2.258}, "iao_charge": 1.33, "iao_charge_in_the_clean_stack": 1.58}], "new_bonds_angstrom": {"O126–Si268": 1.65, "O131–Si268": 1.58, "O143–Si268": 1.67, "O203–Si268": 1.61}, "largest_move_of_a_host_atom_angstrom": {"within 5 Å": 0.52, "beyond": 0.16}, "hirshfeld_spins": {"Hf2": 0.55, "Hf12": 0.09}, "hyperfine_couplings_MHz": [{"atom": "Hf2", "isotope": "Hf-177", "isotropic": 267.3, "principal_values": [257.9, 268.5, 275.6]}, {"atom": "O102", "isotope": "O-17", "isotropic": -16.4, "principal_values": [-28.6, -10.3, -10.1]}, {"atom": "Hf8", "isotope": "Hf-177", "isotropic": 19.3, "principal_values": [17.4, 19.8, 20.8]}, {"atom": "O119", "isotope": "O-17", "isotropic": -11.0, "principal_values": [-16.8, -8.3, -7.7]}], "localised_orbitals": [{"eV": 4.69, "spin": "up", "filling": 1.0, "share_on_the_near_atoms": 0.68, "largest_shares": {"Hf2": 0.47, "O102": 0.08}}], "included_correction_for_periodic_images_eV": 0.05, "near_atoms_angstrom": {"Si268": [0.69, -0.85, 0.06], "O203": [-0.26, -0.56, -1.22], "O131": [1.57, 0.45, 0.31], "O126": [-0.21, -1.58, 1.23], "O209": [-1.0, 2.14, -0.28], "O143": [1.83, -2.06, -0.1], "O137": [-2.86, 0.12, -0.34], "Si188": [-0.7, -1.42, -2.49], "Si180": [-2.42, 1.6, -0.79], "O120": [-0.72, 1.95, 2.34], "O101": [-2.34, -0.3, 2.5], "Hf7": [2.89, 1.48, 1.28], "O134": [0.15, -2.78, -2.31], "Hf8": [0.72, -3.5, 1.05], "O99": [1.95, 1.04, 3.07], "O208": [2.09, -0.7, -3.18], "O144": [-2.5, 1.83, -2.42], "O102": [2.18, -2.58, 2.34], "O119": [3.78, -0.34, 2.03], "Hf2": [3.83, -2.04, 0.89], "O193": [5.69, -1.26, 0.14], "O123": [4.28, -3.92, 1.28]}}, "change of HSE06's formation energy in a cell of twice the area, eV": -0.03, "higher_forms_without_the_electronic_search": {"r²SCAN": [{"eV_higher": 0.25, "net_spin_moment_mu_B": 1, "new_bonds_angstrom": {"O126–Si268": 1.67, "O131–Si268": 1.6, "O203–Si268": 1.61, "O209–Si268": 1.71}}, {"eV_higher": 0.41, "net_spin_moment_mu_B": 1, "new_bonds_angstrom": {"O126–Si268": 1.7, "O131–Si268": 1.64, "O203–Si268": 1.64}}, {"eV_higher": 0.9, "net_spin_moment_mu_B": 1, "new_bonds_angstrom": {"Hf2–O131": 2.41, "O126–Si268": 1.79, "O131–Si268": 1.77, "O143–Si268": 1.78, "O203–Si268": 1.65}}]}}, {"charge": "−2", "formation_energy_eV": {"HSE06": 13.39, "HISS": 14.98, "r²SCAN": 11.98}, "in_HSE06": {"net_spin_moment_mu_B": 0, "atoms": [{"atom": "Si268", "bonds_angstrom": {"O203": 1.662, "O126": 1.727, "O143": 1.779, "Hf7": 2.942}, "bond_angles_degrees": [89.7, 97.5, 102.5, 102.8, 122.8, 130.6], "iao_charge": 1.01}], "new_bonds_angstrom": {"Hf2–O131": 1.99, "Hf7–Si268": 2.94, "O126–Si268": 1.73, "O143–Si268": 1.78, "O203–Si268": 1.66}, "largest_move_of_a_host_atom_angstrom": {"within 5 Å": 2.03, "beyond": 0.42}, "localised_orbitals": [{"eV": 2.69, "spin": "both", "filling": 1.0, "share_on_the_near_atoms": 0.91, "largest_shares": {"Si268": 0.45, "Hf7": 0.1, "O131": 0.1}}], "included_correction_for_periodic_images_eV": 0.27, "near_atoms_angstrom": {"Si268": [0.77, -0.63, 0.41], "O203": [-0.12, -0.46, -0.98], "O126": [-0.24, -1.64, 1.38], "O209": [-0.99, 2.2, -0.29], "Si188": [-0.49, -1.33, -2.26], "O143": [1.81, -2.04, 0.04], "O137": [-2.81, 0.15, -0.27], "Si180": [-2.41, 1.63, -0.76], "O120": [-0.72, 1.95, 2.34], "Hf7": [2.92, 1.23, 1.17], "O131": [3.43, -0.09, -0.15], "O134": [0.43, -2.65, -2.18], "O101": [-2.34, -0.3, 2.53], "Hf8": [0.74, -3.49, 1.09], "O99": [2.01, 0.99, 3.09], "O144": [-2.5, 1.84, -2.39], "O208": [2.24, -0.64, -3.2]}}, "change of HSE06's formation energy in a cell of twice the area, eV": -0.18, "higher_forms_without_the_electronic_search": {"r²SCAN": [{"eV_higher": 0.3, "net_spin_moment_mu_B": 0, "new_bonds_angstrom": {"Hf2–O131": 2.2, "O126–Si268": 1.73, "O131–Si268": 1.77, "O203–Si268": 1.67}}, {"eV_higher": 0.35, "net_spin_moment_mu_B": 0, "new_bonds_angstrom": {"O126–Si268": 1.65, "O131–Si268": 1.59, "O143–Si268": 1.67, "O203–Si268": 1.62}}, {"eV_higher": 0.44, "net_spin_moment_mu_B": 0, "new_bonds_angstrom": {"Hf2–O131": 2.02, "Hf7–Si268": 3.09, "O126–Si268": 1.69, "O203–Si268": 1.64}}]}}], "to_add_to_HSE06's_formation_energies_eV": {"with Hf from monoclinic HfO₂ that is in equilibrium with the element O": -10.91, "with Si from amorphous SiO₂ that is in equilibrium with the element O": 8.58}, "agreement_of_the_functionals": {"formation_energies_of_one_sign": "4 of 5"}, "run_times": ["r²SCAN relaxation in our DFT code (267 atoms): 128 s on 16 vCPUs (AMD EPYC).", "search of the defect's forms with the learned potential PET-MAD, 2 runs (267 atoms): 203 to 288 s each on 16 vCPUs (AMD EPYC).", "r²SCAN single point with a search for lower states in our DFT code (267 atoms): 174 s on 32 vCPUs (AMD EPYC).", "r²SCAN rough single points on the proposed forms in our DFT code, 4 runs (267 atoms): 78 to 270 s each on 16 vCPUs (AMD EPYC 9755, Intel Xeon 6975P-C).", "r²SCAN relaxation in our DFT code, 28 runs (267 atoms): 14 to 38 s each on one H100.", "relaxations with a learned potential, and not DFT, 9 runs (267 atoms): 6 to 18 s each on one shared H100.", "r²SCAN single point with a search for lower states in our DFT code, 6 runs (267 atoms): 18 to 28 s each on one H100.", "HSE06 relaxation in our DFT code (267 atoms): 445 s on 32 vCPUs (AMD EPYC).", "HSE06 single point with a search for lower states in our DFT code (267 atoms): 61 s on one H200.", "HSE06 relaxation in our DFT code, 12 runs (267 to 534 atoms): 19 to 157 s each on one H100.", "HSE06 single point with a search for lower states in our DFT code, 8 runs (267 atoms): 63 to 75 s each on one H100.", "HISS single point with a search for lower states in our DFT code, 5 runs (267 atoms): 81 to 114 s each on one H100.", "HISS single point with a search for lower states in our DFT code (267 atoms): 89 s on one H200.", "TASK single point with a search for lower states in our DFT code, 5 runs (267 atoms): 19 to 23 s each on one H100.", "TASK single point with a search for lower states in our DFT code (267 atoms): 20 s on one H200."]}